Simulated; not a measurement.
{"formula": "MnF4", "space_group": "Cmce", "property": "a calculation that gave no result", "of": {"calculation": "magnetocrystalline anisotropy", "settings": {"functional": "r2SCAN", "self-consistent": false}}, "method": {"name": "magnetocrystalline anisotropy, for the crystal as relaxed in r²SCAN+U+rVV10 (U = 1.7 eV on Mn)", "program": "dft"}, "notes": ["The remaining notes are on the crystal's structure and ground state.", "In our tests on five chlorides and bromides, the gap in r²SCAN with a U was up to 1.5 eV too narrow. We have tested no fluoride, whose gap may be several eV too narrow.", "r²SCAN+U+rVV10 can choose the wrong magnetic order, or give one to a crystal that really has none."], "structure": {"cell": {"a": 5.269, "b": 9.44, "c": 4.481}, "sites": [["Mn", "4a", 0, 0, 0], ["F", "8e", 0.25, 0.0749, 0.25], ["F", "8f", 0, 0.1564, 0.7977]], "relaxed_in": "r²SCAN+U+rVV10 (U = 1.7 eV on Mn)", "starting_structure": "a calculated one from the Materials Project"}, "ground_state": {"method": "r²SCAN+U+rVV10", "program": "dft", "energy_above_hull_meV_per_atom": 55, "magnetic_order": "antiferromagnetic"}, "notes_on_the_results": {"notes": ["The anisotropy is not settled, since second variation comes out unstable, and self-consistent runs alone aren't made for an order of so low a symmetry. The finest k-mesh has 96 points, with a smearing of 0.05 eV. An unstable response may be the method's fault, or the calculated collinear order may be no minimum.", "The remaining notes are on the crystal's structure and ground state.", "The crystal's relaxation began in space group P2_1/c with 10 atoms in the primitive cell, and ended within 0.03 Å of the higher symmetry of space group Cmce.", "The crystal lies 55 meV per atom above another structure of this formula, one from the Materials Project in space group I4_1/a."]}, "run_times": {"this_calculation": ["r²SCAN single point with force-theorem magnetic anisotropy, stopped by an error, 3 runs (10 atoms, 96 k-points, spin-polarised): 22 to 31 s each on 16 vCPUs (Intel Xeon), summing to 80 s.", "r²SCAN single point (10 atoms, 96 k-points, spin-polarised): 38 s on 4 vCPUs (Intel Xeon).", "pymatgen, Ewald sums of magnetic dipoles: 1 s on 4 vCPUs (AMD EPYC).", "Together these used 24 vCPU-minutes."]}}